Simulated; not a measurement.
{"material": "amorphous SiO₂/largely crystalline HfO₂ with an oxide layer of 50% Ca and 50% Pr", "family": "dipole layers between amorphous silica and largely crystalline hafnia", "design": {"dopant": "Pr", "codopant": "Ca", "share": 50}, "added_cations_1e14_per_cm2": {"Ca": 3.63, "Pr": 3.63}, "method": "Learned potentials made this structure. NEP89 quenched the two films, and PET-MAD relaxed them, and then, with every mass set to 25 u, melted the middle of the stack at 5000 K, held it at 3200 K for 4.5 ps, cooled it to 1400 K in 9 ps and then to 100 K, and relaxed it. r²SCAN in our DFT code at 500 eV (PAW, Γ point, dipole correction) then relaxed it for up to 12 steps, towards 0.12 eV/Å. Atoms tagged 0 stayed where the potentials put them, and those tagged 2 moved as one body. The undoped stacks' and crystalline oxides' values were calculated beforehand in our DFT code, with the same PAW files. A threshold shift is the vacuum step of a blank, which is the same stack with a layer of HfO₂, less this stack's. The learned potential is poor for open 4f shells, so it melted La in place of Pr, and only the DFT relaxation tells the two apart. There Pr is trivalent, with its 4f electrons held in the core, so their levels are left out of the gap.", "check_against_measurements": "This method missed its check: for six elements, differences between mean shifts were 0.32 V off, where 0.25 was allowed and predicting no change gives 0.44. That supports a large change's direction, and not its size. The other quantities are unchecked. No measured shift was compared for Ca. No measured shift was compared for Pr.", "limits": "There is no silicon channel, gate metal or fixed charge, and the layer was put at the interface by hand. The potentials have no explicit long-range electrostatics. PET-MAD's energies favour large dipoles more than r²SCAN's do, so it probably exaggerates differences between layers. The slab's free faces can set its gap. The melt's height is fixed by an assumed volume for each oxide, which the added thickness mostly repeats.", "note": "This is one small glass. Its step scatters from glass to glass by 0.6 to 1.2 V, depending on the layer, so only the mean of many is a prediction. A state's shares are as our DFT code divides it among the atoms, and another division would give other shares.", "caution": "Some of these results are doubtful; see the notes after them.", "zero_of_the_shifts": "The blank only adds HfO₂ to HfO₂, which should shift nothing, yet its vacuum step lies 0.26 ± 0.05 V from that of the stack with no layer, for an unknown cause. So the zero of these shifts is unsure by about that much, and those from the blank were mostly more negative than the measured ones.", "threshold_shift_of_all_cells_V": {"mean": -0.807, "standard_error": 0.086, "cells": 125, "mean_from_the_stack_with_no_layer": -0.549}, "r2SCAN": {"vacuum_step_hafnia_less_silica_eV": -2.545, "slab_gap_eV": 2.813, "highest_filled_state_shares": {"Si": 0.04, "O": 0.93, "Hf": 0.0, "Ca": 0.02, "Pr": 0.0}, "lowest_empty_state_shares": {"Si": 0.0, "O": 0.39, "Hf": 0.61, "Ca": 0.0, "Pr": 0.0}, "threshold_shift_V": 1.694, "largest_force_left_eV_per_angstrom": 0.107, "dopants": {"Ca": {"effective_coordination_number": 4.96, "oxygen_bond_angstrom": 2.312, "share_of_its_oxygens_on_Si": 0.85, "share_of_its_oxygens_on_Hf": 0.15}, "Pr": {"effective_coordination_number": 6.1, "oxygen_bond_angstrom": 2.474, "share_of_its_oxygens_on_Si": 0.62, "share_of_its_oxygens_on_Hf": 0.48}}, "Si_O_Si_bridges": 39, "oxygens_on_one_Si": 18, "O_O_bonds": 0}, "structure_from_the_learned_potentials": {"cell_angstrom": [10.5, 10.5, 29.0], "elements": "Si O Si O O O O O O Si O O O O Si Si O Si O Si O O O O Si O Si Si O O Si O O Si Si Si O O O Si O Si O O O Si Si Si Si O O O O O O O O O O O Si Si O O Si O O Si O O O O O O O Hf Hf O O Hf O O O Hf O O Hf O Hf O O Hf O Hf O O Hf Hf O O Hf O O Hf O O O O Hf Hf Hf O O O O O Hf O Hf O O O O O O O O Hf Hf O O O Hf Hf Hf O O O O O O Hf Hf O O O O O O Ca Pr Ca O Ca Pr O Pr O Pr O Ca O", "tags": "000101000011010100011110011110011111011001010010000110010001110111100011112121111121212121212111112212112121222211122122222112111221221212221222111111111111111111", "positions_angstrom": [[9.522, 5.212, 6.414], [1.116, 10.161, 7.625], [8.882, 2.516, 6.408], [3.955, 7.284, 15.432], [2.77, 6.05, 5.582], [0.215, 4.678, 13.985], [8.828, 3.955, 5.631], [6.67, 3.954, 8.98], [2.35, 8.626, 5.7], [1.227, 9.735, 6.035], [1.909, 0.45, 12.187], [8.204, 8.17, 14.742], [7.623, 1.512, 6.14], [4.632, 8.225, 10.098], [9.323, 7.994, 6.354], [3.294, 4.465, 9.145], [2.025, 3.406, 5.32], [4.542, 7.228, 8.865], [2.175, 1.933, 7.37], [2.689, 6.908, 16.324], [8.622, 1.167, 10.571], [0.74, 1.93, 9.49], [1.509, 7.973, 15.979], [5.944, 7.46, 8.046], [6.15, 8.318, 6.666], [4.321, 10.219, 11.445], [1.153, 7.258, 11.736], [9.672, 7.697, 9.498], [2.523, 0.071, 9.637], [8.635, 5.38, 7.782], [1.447, 2.0, 5.913], [9.45, 9.274, 10.072], [5.898, 2.219, 11.025], [5.247, 0.477, 15.12], [1.352, 4.373, 12.884], [0.483, 3.458, 10.105], [1.71, 0.561, 5.192], [4.151, 3.138, 9.494], [6.051, 8.328, 12.456], [3.375, 7.465, 6.15], [9.518, 6.581, 5.572], [8.335, 9.828, 14.858], [7.717, 8.217, 6.246], [4.17, 5.775, 9.526], [3.365, 7.484, 7.776], [2.111, 4.739, 6.296], [2.713, 9.98, 11.15], [8.258, 4.146, 8.757], [6.875, 0.624, 7.307], [3.033, 4.495, 7.591], [9.944, 7.774, 7.86], [9.323, 10.394, 13.744], [0.648, 3.317, 11.758], [5.924, 9.937, 6.759], [8.842, 2.826, 8.005], [8.487, 6.925, 10.204], [4.935, 7.755, 5.695], [0.576, 4.932, 6.794], [10.242, 9.147, 5.666], [2.308, 8.472, 11.672], [8.224, 10.367, 9.789], [5.755, 2.65, 9.514], [5.98, 1.523, 8.299], [0.594, 7.245, 10.212], [5.522, 9.082, 11.166], [9.505, 4.116, 9.91], [1.65, 0.682, 16.1], [1.67, 0.915, 8.522], [10.326, 1.927, 6.036], [8.086, 10.448, 8.152], [1.792, 4.357, 9.761], [0.123, 7.672, 12.932], [6.718, 1.134, 18.212], [6.712, 10.305, 14.724], [1.429, 4.704, 23.803], [1.448, 0.285, 18.037], [8.434, 6.15, 22.273], [4.038, 0.358, 14.06], [8.718, 10.144, 16.399], [10.049, 7.774, 19.665], [5.348, 2.073, 15.38], [1.483, 1.222, 20.014], [6.677, 2.314, 21.797], [10.178, 2.611, 19.68], [1.422, 2.261, 23.741], [6.58, 6.485, 18.05], [3.178, 3.557, 23.38], [0.1, 9.338, 18.603], [6.679, 3.564, 23.384], [1.839, 5.469, 16.333], [4.932, 9.955, 23.8], [3.187, 2.626, 19.71], [10.176, 7.556, 21.782], [3.336, 7.817, 19.714], [8.45, 1.181, 20.144], [8.375, 8.95, 19.783], [8.489, 10.454, 18.357], [4.929, 10.442, 18.457], [6.682, 10.284, 21.987], [8.435, 9.962, 23.798], [6.74, 2.537, 19.685], [3.182, 5.028, 21.988], [4.984, 3.683, 19.835], [6.677, 7.794, 19.625], [10.179, 10.283, 21.976], [6.754, 3.901, 18.066], [3.177, 2.307, 21.792], [8.391, 6.422, 20.042], [4.932, 0.898, 22.278], [10.182, 8.81, 23.366], [1.43, 0.895, 22.265], [10.171, 2.31, 21.786], [1.407, 3.809, 19.988], [3.256, 6.75, 17.937], [6.601, 9.098, 18.006], [8.43, 2.268, 23.749], [4.932, 6.146, 22.276], [4.867, 4.687, 16.328], [3.184, 8.809, 23.37], [6.692, 7.562, 21.791], [3.186, 7.555, 21.787], [3.184, 10.28, 21.979], [4.926, 4.707, 23.808], [3.09, 4.096, 18.195], [2.932, 9.439, 18.618], [1.432, 7.514, 23.735], [4.912, 1.18, 20.145], [1.35, 5.202, 18.458], [8.468, 5.158, 18.272], [8.442, 7.518, 23.748], [6.681, 5.034, 21.994], [5.008, 8.967, 19.938], [8.43, 0.902, 22.271], [1.431, 6.141, 22.269], [5.007, 5.053, 18.301], [4.925, 2.264, 23.754], [8.455, 3.713, 19.844], [4.937, 7.514, 23.746], [8.431, 4.712, 23.805], [10.181, 5.028, 21.984], [4.873, 6.418, 20.05], [6.687, 8.812, 23.376], [10.178, 3.558, 23.376], [1.433, 9.955, 23.79], [3.348, 1.463, 18.053], [10.092, 1.323, 18.138], [10.257, 4.04, 18.081], [2.642, 3.571, 13.519], [6.856, 9.679, 10.42], [4.092, 1.934, 12.232], [10.127, 6.478, 15.188], [8.268, 8.126, 12.085], [1.788, 5.796, 12.155], [10.142, 1.153, 12.038], [1.966, 9.754, 14.388], [10.141, 6.549, 18.074], [3.156, 3.143, 15.84], [4.794, 10.069, 16.411], [6.103, 7.893, 15.927], [8.346, 5.289, 16.246], [6.794, 3.67, 15.851], [1.462, 6.709, 20.011]]}, "structure_after_r2SCAN": {"cell_angstrom": [10.5, 10.5, 29.0], "elements": "Si O Si O O O O O O Si O O O O Si Si O Si O Si O O O O Si O Si Si O O Si O O Si Si Si O O O Si O Si O O O Si Si Si Si O O O O O O O O O O O Si Si O O Si O O Si O O O O O O O Hf Hf O O Hf O O O Hf O O Hf O Hf O O Hf O Hf O O Hf Hf O O Hf O O Hf O O O O Hf Hf Hf O O O O O Hf O Hf O O O O O O O O Hf Hf O O O Hf Hf Hf O O O O O O Hf Hf O O O O O O Ca Pr Ca O Ca Pr O Pr O Pr O Ca O", "tags": "000101000011010100011110011110011111011001010010000110010001110111100011112121111121212121212111112212112121222211122122222112111221221212221222111111111111111111", "positions_angstrom": [[9.522, 5.212, 6.414], [1.116, 10.161, 7.625], [8.882, 2.516, 6.408], [3.836, 7.838, 14.729], [2.77, 6.05, 5.582], [0.309, 4.782, 13.914], [8.828, 3.955, 5.631], [6.67, 3.954, 8.98], [2.35, 8.626, 5.7], [1.227, 9.735, 6.035], [2.016, 0.492, 12.08], [8.285, 8.409, 14.57], [7.623, 1.512, 6.14], [4.696, 8.191, 10.135], [9.323, 7.994, 6.354], [3.3, 4.474, 9.133], [2.025, 3.406, 5.32], [4.542, 7.228, 8.865], [2.175, 1.933, 7.37], [2.81, 7.371, 15.871], [8.579, 1.258, 10.473], [0.751, 1.918, 9.512], [1.607, 8.46, 15.776], [5.944, 7.46, 8.046], [6.15, 8.318, 6.666], [4.363, 10.183, 11.491], [1.181, 7.298, 11.593], [9.685, 7.752, 9.476], [2.64, 0.122, 9.576], [8.635, 5.38, 7.782], [1.447, 2.0, 5.913], [9.496, 9.35, 10.048], [5.923, 2.237, 10.998], [5.491, 0.905, 14.834], [1.368, 4.463, 12.772], [0.477, 3.484, 10.075], [1.71, 0.561, 5.192], [4.155, 3.143, 9.498], [6.058, 8.355, 12.571], [3.375, 7.465, 6.15], [9.518, 6.581, 5.572], [8.435, 10.059, 14.526], [7.717, 8.217, 6.246], [4.179, 5.775, 9.528], [3.365, 7.484, 7.776], [2.111, 4.739, 6.296], [2.787, 9.98, 11.066], [8.258, 4.146, 8.757], [6.875, 0.624, 7.307], [3.033, 4.495, 7.591], [9.944, 7.774, 7.86], [9.257, 10.399, 13.23], [0.643, 3.353, 11.716], [5.924, 9.937, 6.759], [8.842, 2.826, 8.005], [8.512, 7.001, 10.213], [4.935, 7.755, 5.695], [0.576, 4.932, 6.794], [10.242, 9.147, 5.666], [2.336, 8.495, 11.561], [8.225, 10.405, 9.782], [5.782, 2.651, 9.491], [5.98, 1.523, 8.299], [0.643, 7.286, 10.074], [5.566, 9.059, 11.216], [9.503, 4.139, 9.898], [1.902, 1.125, 15.668], [1.67, 0.915, 8.522], [10.326, 1.927, 6.036], [8.086, 10.448, 8.152], [1.8, 4.352, 9.735], [0.091, 7.699, 12.718], [6.907, 1.464, 17.778], [6.835, 10.583, 14.414], [1.62, 5.158, 23.277], [1.623, 0.678, 17.57], [8.625, 6.603, 21.747], [4.294, 1.14, 13.786], [8.974, 10.586, 15.936], [10.22, 8.168, 19.14], [5.692, 2.392, 15.406], [1.668, 1.646, 19.512], [6.868, 2.768, 21.271], [10.35, 3.024, 19.161], [1.613, 2.715, 23.215], [6.778, 6.855, 17.532], [3.368, 4.011, 22.854], [0.273, 9.757, 18.161], [6.87, 4.018, 22.858], [1.998, 5.941, 15.897], [5.123, 10.409, 23.274], [3.385, 3.059, 19.19], [10.367, 8.01, 21.256], [3.54, 8.21, 19.183], [8.662, 1.61, 19.641], [8.537, 9.345, 19.248], [8.688, 10.863, 17.875], [5.11, 10.814, 17.968], [6.873, 10.738, 21.461], [8.626, 10.415, 23.272], [6.903, 2.945, 19.15], [3.373, 5.482, 21.462], [5.168, 4.108, 19.298], [6.846, 8.199, 19.071], [10.369, 10.737, 21.45], [6.921, 4.257, 17.512], [3.368, 2.76, 21.266], [8.559, 6.838, 19.541], [5.123, 1.352, 21.752], [10.373, 9.264, 22.84], [1.62, 1.349, 21.739], [10.362, 2.764, 21.26], [1.594, 4.222, 19.479], [3.66, 7.242, 17.335], [6.716, 9.459, 17.443], [8.621, 2.722, 23.223], [5.123, 6.6, 21.75], [5.125, 5.23, 15.738], [3.374, 9.263, 22.844], [6.883, 8.016, 21.265], [3.376, 8.009, 21.261], [3.375, 10.734, 21.453], [5.117, 5.161, 23.282], [3.271, 4.512, 17.651], [3.104, 9.849, 18.162], [1.622, 7.967, 23.209], [5.087, 1.603, 19.636], [1.488, 5.571, 17.942], [8.595, 5.546, 17.769], [8.632, 7.972, 23.222], [6.872, 5.488, 21.468], [5.196, 9.382, 19.451], [8.621, 1.356, 21.745], [1.622, 6.595, 21.743], [5.202, 5.464, 17.721], [5.116, 2.718, 23.228], [8.614, 4.122, 19.334], [5.128, 7.968, 23.22], [8.622, 5.166, 23.279], [10.372, 5.482, 21.458], [5.072, 6.828, 19.531], [6.878, 9.265, 22.85], [10.368, 4.012, 22.85], [1.624, 10.409, 23.264], [3.544, 1.864, 17.568], [10.286, 1.73, 17.64], [10.421, 4.426, 17.575], [2.732, 3.7, 13.25], [6.904, 9.659, 10.484], [3.913, 2.16, 11.813], [10.304, 6.796, 14.891], [8.37, 8.296, 12.043], [1.819, 5.855, 12.006], [10.268, 1.116, 11.771], [2.604, 10.018, 14.216], [10.281, 6.929, 17.567], [3.44, 3.311, 15.421], [4.791, 10.348, 15.902], [6.089, 8.126, 15.326], [8.493, 5.655, 15.78], [7.024, 4.124, 15.221], [1.667, 7.117, 19.453]]}, "notes_on_the_results": {"known_limit": "Where our DFT code holds a lanthanide's 4f shell in the core, it uses pslibrary's PAW files with an added f projector. That projector was set by agreement with VASP, so a repeat in VASP isn't wholly independent. "}, "run_times": ["melt and quench of 2 cells with the learned potential PET-MAD, 64 runs (162 atoms): 2,072 to 5,404 s each on 4 vCPUs (AMD EPYC, Intel Xeon).", "r²SCAN relaxation in our DFT code, 126 runs (162 atoms): 146 to 1,388 s each on 16 vCPUs (AMD EPYC, Intel Xeon).", "HSE06 single point in our DFT code, 4 runs (162 atoms): 453 to 1,267 s each on 16 vCPUs (AMD EPYC, Intel Xeon)."]}